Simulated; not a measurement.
{"formula": "NaPbCu2Br6", "space_group": "C2/c", "property": "magnetic ordering temperature, exchange couplings and magnons", "method": {"name": "r²SCAN linear response, with a classical Monte Carlo", "program": "The DFT code and UppASD 6.0.2"}, "notes": ["These values belong to the calculated collinear order, which may well not be the real one, and another order would have others.", "The spins are turned slightly, with all the electrons free to relax, and the energy is mapped on E = −Σ J e·e over pairs of unit vectors, so a positive J favours parallel spins.", "The response leaves out the U with which the crystal was relaxed.", "The model leaves out anisotropy, which can hold a collinear order against a small gain.", "The Curie–Weiss temperature is much rougher than an ordering temperature, and can have the wrong sign where couplings compete.", "A coupling's neighbours are the number of such pairs that an atom of its first site has, on average.", "The values leave out spin–orbit coupling.", "The remaining notes are on the crystal's structure and ground state.", "r²SCAN+U+rVV10 can choose the wrong magnetic order, or give one to a crystal that really has none."], "caution": "Some of these results are doubtful; see the notes after them.", "values": {"neel_temperature_K": 23, "mean_field_temperature_K": 146, "curie_weiss_temperature_K": 145, "model_keeps_the_order": false, "magnon_bandwidth_meV": null, "mean_spins_with_what_they_induce_μB": {"Cu": 0.49}, "chief_couplings": [{"pair": "Cu–Cu", "distance_Å": 4.15, "neighbours": 2, "spins": "parallel", "J_meV": 20.9}, {"pair": "Cu–Cu", "distance_Å": 6.28, "neighbours": 1, "spins": "opposed", "J_meV": -0.48}, {"pair": "Cu–Cu", "distance_Å": 7.36, "neighbours": 2, "spins": "parallel", "J_meV": -2.6}, {"pair": "Cu–Cu", "distance_Å": 9.01, "neighbours": 2, "spins": "parallel", "J_meV": 0.29}, {"pair": "Cu–Cu", "distance_Å": 9.01, "neighbours": 2, "spins": "parallel", "J_meV": 0.01}]}, "structure": {"cell": {"a": 13.448, "b": 12.008, "c": 7.358, "beta": 101.23}, "sites": [["Na", "4e", 0, 0.2126, 0.25], ["Pb", "4e", 0, 0.6021, 0.25], ["Cu", "8f", 0.1853, 0.0801, 0.7994], ["Br", "8f", 0.1324, 0.2382, 0.6097], ["Br", "8f", 0.1228, 0.4033, 0.1404], ["Br", "8f", 0.1412, 0.0746, 0.0975]], "relaxed_in": "r²SCAN+U+rVV10 (U = 3 eV on Cu)", "starting_structure": "a calculated one from the Alexandria database"}, "ground_state": {"method": "r²SCAN+U+rVV10", "program": "dft", "energy_above_hull_meV_per_atom": 63, "magnetic_order": "antiferromagnetic", "kind_of_order_is_decided_in_this_method": false}, "notes_on_the_results": {"notes": ["An oxide or a halide without a gap is often a false metal, whose couplings can be far from the real crystal's.", "In this calculation it is a metal.", "All of one atom's couplings add up to: Cu +37.6 meV. In such a sum each counts as positive where it favours this order. The model fades them out between 12 and 24 Å, and each sum is of the faded ones, though the chief couplings are given whole.", "Cooled in UppASD, the model ends in a spiral or canted state, 0.09 meV per spin below this order. That gain is 0.5% of the cooled state's energy. In that state the Cu–Cu pairs at 5.14 Å that are opposed in this order have a mean cosine of +0.20, and the Cu–Cu pairs at 6.28 Å that are opposed in this order have a mean cosine of −0.47.", "In a classical Monte Carlo (UppASD) the cooled state orders at 23 K, against 146 K in mean field. That state isn't the collinear order that was calculated, but is nearly level with it and has no net moment either, so its temperatures are taken for the crystal's. Moments this small change their size as they turn, which the model leaves out, so the temperatures may be wrong by a factor of two or more.", "The response is on a k-mesh of 144 points, with a smearing of 0.1 eV.", "A metal's distant couplings converge slowly. In our test on 142 metals of up to 16 atoms, by the force theorem, a k-mesh 1.5 times as fine, with the couplings faded out by 36 Å, changed the mean-field temperature by a median 1%. It changed those stiffnesses and magnon speeds that we would give as values by a median 3%, and one in ten by over 14%, and it reversed the order's stability against small turns in 9 of the metals.", "The remaining notes are on the crystal's structure and ground state.", "The crystal's relaxation moved far from the starting structure.", "The magnetic order is undecided, since the lowest states are too close to rank with confidence.", "The crystal comes out as a metal with its U, which suits insulators: a U favours moments, and an order of charges or orbitals that would open a gap can be missed."]}, "run_times": {"this_property": ["r²SCAN single point (20 atoms, 30 k-points, spin-polarised, light settings): 28 s on 16 vCPUs (Intel Xeon).", "r²SCAN single point with exchange couplings (20 atoms, 144 k-points, spin-polarised): 14 min on 16 vCPUs (Intel Xeon).", "UppASD, classical Heisenberg Monte Carlo temperature scan with the model's ground state (4 spins and 792 couplings per cell, supercells of some thousands of spins): 7.6 min on 2 vCPUs (Intel Xeon).", "Together these used 4.2 vCPU-hours."]}}